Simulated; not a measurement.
{"material": "amorphous SiO₂/largely crystalline HfO₂ with an oxide layer of 75% P and 25% Ge", "family": "dipole layers between amorphous silica and largely crystalline hafnia", "design": {"dopant": "P", "codopant": "Ge", "share": 25}, "added_cations_1e14_per_cm2": {"Ge": 1.81, "P": 5.44}, "method": "Learned potentials made this structure. NEP89 quenched the two films, and PET-MAD relaxed them, and then, with every mass set to 25 u, melted the middle of the stack at 5000 K, held it at 3200 K for 4.5 ps, cooled it to 1400 K in 9 ps and then to 100 K, and relaxed it. r²SCAN at 500 eV (PAW, Γ point, dipole correction) then relaxed it for up to 12 steps, towards 0.12 eV/Å. Atoms tagged 0 stayed where the potentials put them, and those tagged 2 moved as one body. The undoped stacks' and crystalline oxides' values were calculated beforehand in the DFT code, with the same PAW files. A threshold shift is the vacuum step of a blank, which is the same stack with a layer of HfO₂, less this stack's. In trials with P alone, no chain of bonds joined the silica to the hafnia in 3 of 16 cells. The shift of such a cell is that of two separate faces with the oxide between them, and not of a bonded gate stack.", "check_against_measurements": "This method missed its check: for six elements, differences between mean shifts were 0.32 V off, where 0.25 was allowed and predicting no change gives 0.44. That supports a large change's direction, and not its size. The other quantities are unchecked. No measured shift was compared for Ge. No measured shift was compared for P.", "limits": "There is no silicon channel, gate metal or fixed charge, and the layer was put at the interface by hand. The potentials have no explicit long-range electrostatics. PET-MAD's energies favour large dipoles more than r²SCAN's do, so it probably exaggerates differences between layers. The slab's free faces can set its gap. The melt's height is fixed by an assumed volume for each oxide, which the added thickness mostly repeats.", "note": "This is one small glass. Its step scatters from glass to glass by 0.6 to 1.2 V, depending on the layer, so only the mean of many is a prediction. A state's shares are as the DFT code divides it among the atoms, and another division would give other shares.", "zero_of_the_shifts": "The blank only adds HfO₂ to HfO₂, which should shift nothing, yet its vacuum step lies 0.26 ± 0.05 V from that of the stack with no layer, for an unknown cause. So the zero of these shifts is unsure by about that much, and those from the blank were mostly more negative than the measured ones. This layer's mean shift is negative from the blank and positive from the stack with no layer, so the calculation doesn't show which way it moves a threshold.", "threshold_shift_of_all_cells_V": {"mean": -0.185, "standard_error": 0.107, "cells": 119, "mean_from_the_stack_with_no_layer": 0.08}, "r2SCAN": {"vacuum_step_hafnia_less_silica_eV": -2.163, "slab_gap_eV": 3.98, "highest_filled_state_shares": {"Si": 0.04, "O": 0.95, "Hf": 0.01, "P": 0.0, "Ge": 0.0}, "lowest_empty_state_shares": {"Si": 0.0, "O": 0.42, "Hf": 0.57, "P": 0.0, "Ge": 0.01}, "threshold_shift_V": -0.142, "largest_force_left_eV_per_angstrom": 0.088, "dopants": {"Ge": {"effective_coordination_number": 3.94, "oxygen_bond_angstrom": 1.753, "share_of_its_oxygens_on_Si": 0.12, "share_of_its_oxygens_on_Hf": 0.75}, "P": {"effective_coordination_number": 3.94, "oxygen_bond_angstrom": 1.533, "share_of_its_oxygens_on_Si": 0.38, "share_of_its_oxygens_on_Hf": 0.54}}, "Si_O_Si_bridges": 39, "oxygens_on_one_Si": 18, "O_O_bonds": 0}, "structure_from_the_learned_potentials": {"cell_angstrom": [10.5, 10.5, 30.0], "elements": "Si O Si Si Si O O Si O O Si O O O O O Si O Si O O O O Si O Si Si O O O O Si O O O Si Si Si O O O Si Si Si Si O Si O O O O O O Si O O Si O O O O O O O O O Si O O Si O O Hf Hf O O O O Hf O Hf O O O O O O O Hf O O O O Hf Hf O O O Hf Hf O O Hf Hf O O O Hf O O O O O O O Hf Hf O Hf O O O O O O O O Hf O Hf O Hf Hf O O Hf O Hf O Hf O Hf Hf O O P P O O O O O O O O O O P O O O O Ge O O Ge P P O O P", "tags": "000101000001100001110101011000110100001110110110101011000011010011101011212221211122111211212222122122212211221122212211112211121211211221221111111111111111111111111111111", "positions_angstrom": [[4.517, 4.554, 6.136], [3.075, 4.313, 6.83], [4.161, 9.939, 6.153], [6.546, 7.546, 11.894], [8.043, 7.101, 6.219], [4.379, 0.614, 10.163], [4.951, 3.144, 5.48], [3.866, 0.668, 8.634], [1.1, 3.578, 8.496], [8.564, 9.489, 8.585], [5.426, 1.963, 6.497], [6.876, 0.337, 10.124], [6.54, 0.109, 14.685], [9.339, 2.092, 8.225], [1.422, 2.11, 6.389], [8.844, 5.83, 5.622], [1.598, 0.598, 6.97], [3.329, 1.706, 15.185], [2.743, 4.372, 12.383], [7.206, 8.337, 10.619], [9.036, 8.365, 6.281], [2.846, 6.627, 10.21], [6.899, 2.22, 7.062], [0.894, 8.596, 13.324], [2.257, 0.732, 8.448], [4.326, 6.048, 10.649], [8.011, 9.641, 10.11], [7.51, 6.721, 7.717], [4.508, 1.939, 7.851], [8.569, 0.456, 6.328], [1.861, 8.253, 12.072], [8.548, 5.452, 16.042], [5.689, 4.797, 7.243], [5.008, 7.127, 11.648], [2.621, 10.382, 5.934], [6.006, 6.187, 8.015], [9.541, 4.578, 6.338], [8.461, 1.982, 6.843], [8.751, 0.373, 13.725], [5.476, 5.937, 9.51], [9.162, 9.996, 11.215], [9.264, 9.726, 7.118], [1.654, 6.804, 11.333], [5.568, 9.886, 13.568], [1.624, 3.633, 6.943], [5.936, 2.495, 11.018], [9.842, 0.262, 12.473], [5.227, 0.574, 5.682], [4.024, 4.647, 11.41], [0.638, 4.596, 6.079], [0.119, 6.475, 11.015], [5.017, 7.252, 7.295], [10.185, 1.72, 12.027], [3.585, 0.219, 15.629], [9.304, 4.631, 7.972], [4.519, 5.859, 5.145], [5.155, 7.275, 5.668], [0.322, 10.137, 7.162], [7.523, 6.338, 12.252], [9.989, 4.197, 12.896], [6.736, 7.377, 5.284], [9.964, 7.935, 13.207], [4.384, 8.617, 5.247], [4.37, 9.854, 7.793], [0.664, 10.194, 13.204], [9.811, 3.609, 10.407], [0.089, 3.245, 11.788], [8.979, 3.137, 5.821], [4.171, 9.835, 14.373], [10.008, 3.449, 8.857], [2.003, 5.798, 12.575], [1.712, 3.329, 11.671], [3.727, 2.869, 23.334], [1.355, 4.303, 20.536], [8.97, 1.458, 22.849], [3.729, 1.497, 24.809], [1.979, 3.987, 23.032], [6.182, 8.942, 16.929], [0.228, 2.873, 23.33], [3.064, 3.17, 20.558], [8.878, 1.822, 20.603], [0.048, 2.955, 21.233], [5.475, 1.459, 22.848], [3.724, 6.757, 24.78], [6.326, 4.476, 17.918], [8.276, 9.551, 18.244], [7.698, 0.092, 20.946], [1.982, 9.244, 23.02], [6.36, 3.798, 19.778], [3.845, 7.91, 21.245], [7.227, 4.318, 24.853], [0.226, 5.895, 20.742], [3.724, 4.315, 24.855], [0.23, 8.127, 23.301], [5.475, 5.465, 24.418], [8.976, 3.984, 23.038], [7.663, 7.928, 21.091], [3.733, 9.553, 24.839], [8.98, 0.203, 24.426], [1.048, 7.359, 19.228], [5.475, 3.985, 23.043], [0.229, 4.318, 24.847], [7.23, 8.124, 23.305], [6.625, 0.666, 17.624], [0.226, 6.757, 24.772], [5.473, 6.712, 22.826], [5.151, 5.081, 20.563], [8.771, 6.254, 20.769], [5.484, 9.242, 23.023], [1.979, 6.717, 22.822], [6.049, 2.382, 16.597], [6.967, 2.502, 21.274], [7.224, 1.499, 24.81], [0.231, 9.555, 24.839], [0.229, 1.498, 24.8], [8.986, 9.241, 20.162], [3.731, 8.125, 23.302], [7.224, 6.758, 24.781], [9.418, 6.094, 12.702], [9.449, 7.408, 19.232], [0.6, 3.697, 18.753], [2.492, 1.14, 19.251], [8.971, 6.714, 22.823], [7.234, 9.554, 24.844], [0.448, 8.584, 20.955], [8.136, 4.538, 20.14], [10.269, 0.408, 20.225], [1.979, 5.465, 24.411], [7.626, 1.875, 18.905], [7.224, 2.871, 23.336], [2.474, 8.92, 19.219], [4.411, 8.846, 18.136], [8.977, 5.465, 24.413], [3.799, 0.087, 21.276], [4.957, 7.136, 18.836], [5.482, 0.203, 24.427], [1.983, 1.461, 22.847], [3.113, 3.513, 15.742], [8.979, 9.242, 23.021], [1.982, 0.203, 24.425], [2.554, 5.951, 19.836], [1.969, 10.193, 20.707], [5.682, 0.594, 20.938], [7.329, 4.391, 15.67], [5.658, 10.104, 19.186], [5.714, 1.071, 10.894], [1.811, 8.625, 16.231], [0.718, 8.408, 17.252], [6.358, 8.553, 13.182], [3.093, 3.956, 13.879], [9.443, 4.527, 17.095], [4.871, 4.472, 15.915], [3.342, 3.145, 17.976], [4.487, 0.187, 16.969], [8.44, 9.002, 15.394], [4.943, 2.076, 19.544], [8.228, 0.834, 16.222], [6.135, 3.899, 16.526], [9.262, 5.929, 14.752], [1.499, 8.119, 14.801], [7.971, 6.665, 16.974], [1.206, 3.899, 16.297], [7.819, 8.37, 16.992], [5.489, 0.33, 12.265], [3.15, 8.027, 16.679], [4.208, 6.524, 20.297], [8.055, 10.458, 15.011], [3.4, 2.359, 19.26], [0.93, 5.924, 17.731], [2.08, 10.155, 16.032], [0.448, 4.521, 17.455]]}, "structure_after_r2SCAN": {"cell_angstrom": [10.5, 10.5, 30.0], "elements": "Si O Si Si Si O O Si O O Si O O O O O Si O Si O O O O Si O Si Si O O O O Si O O O Si Si Si O O O Si Si Si Si O Si O O O O O O Si O O Si O O O O O O O O O Si O O Si O O Hf Hf O O O O Hf O Hf O O O O O O O Hf O O O O Hf Hf O O O Hf Hf O O Hf Hf O O O Hf O O O O O O O Hf Hf O Hf O O O O O O O O Hf O Hf O Hf Hf O O Hf O Hf O Hf O Hf Hf O O P P O O O O O O O O O O P O O O O Ge O O Ge P P O O P", "tags": "000101000001100001110101011000110100001110110110101011000011010011101011212221211122111211212222122122212211221122212211112211121211211221221111111111111111111111111111111", "positions_angstrom": [[4.517, 4.554, 6.136], [3.075, 4.313, 6.83], [4.161, 9.939, 6.153], [6.719, 7.53, 11.971], [8.043, 7.101, 6.219], [4.42, 0.606, 10.155], [4.951, 3.144, 5.48], [3.866, 0.668, 8.634], [1.1, 3.578, 8.496], [8.564, 9.489, 8.585], [5.426, 1.963, 6.497], [6.924, 0.347, 10.114], [6.753, 0.17, 14.628], [9.339, 2.092, 8.225], [1.422, 2.11, 6.389], [8.844, 5.83, 5.622], [1.598, 0.598, 6.97], [3.661, 1.76, 15.179], [2.866, 4.389, 12.36], [7.294, 8.362, 10.688], [9.036, 8.365, 6.281], [3.03, 6.704, 10.259], [6.899, 2.22, 7.062], [1.083, 8.686, 13.339], [2.257, 0.732, 8.448], [4.477, 6.067, 10.697], [8.068, 9.658, 10.121], [7.51, 6.721, 7.717], [4.508, 1.939, 7.851], [8.569, 0.456, 6.328], [2.08, 8.298, 12.131], [8.863, 5.504, 16.031], [5.689, 4.797, 7.243], [5.194, 7.06, 11.755], [2.621, 10.382, 5.934], [6.006, 6.187, 8.015], [9.541, 4.578, 6.338], [8.461, 1.982, 6.843], [8.941, 0.454, 13.666], [5.585, 5.963, 9.535], [9.262, 10.025, 11.178], [9.264, 9.726, 7.118], [1.841, 6.868, 11.372], [5.75, 9.859, 13.596], [1.624, 3.633, 6.943], [5.95, 2.438, 11.146], [9.999, 0.302, 12.396], [5.227, 0.574, 5.682], [4.141, 4.643, 11.387], [0.638, 4.596, 6.079], [0.31, 6.545, 11.033], [5.017, 7.252, 7.295], [10.335, 1.747, 11.911], [3.859, 0.283, 15.675], [9.304, 4.631, 7.972], [4.519, 5.859, 5.145], [5.155, 7.275, 5.668], [0.322, 10.137, 7.162], [7.748, 6.358, 12.305], [10.137, 4.211, 12.898], [6.736, 7.377, 5.284], [10.167, 8.002, 13.213], [4.384, 8.617, 5.247], [4.37, 9.854, 7.793], [0.833, 10.27, 13.136], [9.851, 3.675, 10.407], [0.195, 3.291, 11.742], [8.979, 3.137, 5.821], [4.385, 9.832, 14.451], [10.008, 3.449, 8.857], [2.161, 5.83, 12.6], [1.816, 3.392, 11.622], [4.106, 2.84, 23.308], [1.714, 4.302, 20.498], [9.349, 1.429, 22.823], [4.108, 1.467, 24.783], [2.358, 3.957, 23.006], [6.48, 8.987, 16.866], [0.607, 2.843, 23.304], [3.432, 3.176, 20.519], [9.251, 1.821, 20.578], [0.422, 2.944, 21.21], [5.854, 1.429, 22.822], [4.104, 6.727, 24.754], [6.623, 4.519, 17.888], [8.593, 9.567, 18.201], [8.061, 0.091, 20.92], [2.361, 9.214, 22.994], [6.736, 3.789, 19.729], [4.219, 7.868, 21.225], [7.606, 4.288, 24.827], [0.599, 5.895, 20.735], [4.103, 4.285, 24.829], [0.609, 8.097, 23.275], [5.854, 5.435, 24.392], [9.354, 3.954, 23.012], [8.041, 7.922, 21.077], [4.112, 9.523, 24.813], [9.359, 0.173, 24.4], [1.414, 7.371, 19.21], [5.854, 3.955, 23.017], [0.608, 4.288, 24.821], [7.609, 8.094, 23.279], [6.919, 0.729, 17.598], [0.605, 6.727, 24.746], [5.852, 6.682, 22.8], [5.521, 5.072, 20.517], [9.146, 6.252, 20.74], [5.863, 9.212, 22.997], [2.358, 6.687, 22.796], [6.356, 2.448, 16.552], [7.326, 2.5, 21.247], [7.603, 1.469, 24.784], [0.61, 9.525, 24.813], [0.608, 1.468, 24.774], [9.334, 9.246, 20.106], [4.11, 8.095, 23.276], [7.603, 6.728, 24.755], [9.647, 6.137, 12.719], [9.813, 7.411, 19.223], [0.917, 3.736, 18.729], [2.842, 1.139, 19.253], [9.35, 6.684, 22.797], [7.613, 9.524, 24.818], [0.819, 8.597, 20.934], [8.497, 4.54, 20.11], [10.593, 0.41, 20.159], [2.358, 5.435, 24.385], [7.942, 1.904, 18.882], [7.603, 2.841, 23.31], [2.855, 8.915, 19.216], [4.758, 8.854, 18.098], [9.356, 5.435, 24.387], [4.182, 0.069, 21.257], [5.302, 7.138, 18.778], [5.861, 0.173, 24.401], [2.362, 1.431, 22.821], [3.402, 3.566, 15.7], [9.358, 9.212, 22.995], [2.362, 0.173, 24.399], [2.914, 5.939, 19.777], [2.359, 10.182, 20.703], [6.062, 0.602, 20.892], [7.623, 4.479, 15.634], [6.004, 10.097, 19.16], [5.749, 1.022, 10.912], [2.07, 8.731, 16.264], [1.009, 8.485, 17.31], [6.544, 8.514, 13.278], [3.264, 3.952, 13.841], [9.74, 4.564, 17.09], [5.159, 4.535, 15.878], [3.66, 3.139, 17.938], [4.784, 0.25, 16.999], [8.684, 9.064, 15.318], [5.296, 2.068, 19.481], [8.472, 0.876, 16.164], [6.432, 3.965, 16.484], [9.629, 5.986, 14.775], [1.689, 8.281, 14.836], [8.283, 6.721, 16.955], [1.498, 3.924, 16.276], [8.122, 8.426, 16.928], [5.559, 0.175, 12.227], [3.413, 8.104, 16.658], [4.571, 6.508, 20.237], [8.268, 10.513, 14.948], [3.749, 2.359, 19.222], [1.245, 5.962, 17.69], [2.348, 10.266, 16.116], [0.75, 4.559, 17.432]]}, "run_times": ["melt and quench of 2 cells with the learned potential PET-MAD, 64 runs (171 atoms): 2,592 to 8,457 s each on 4 vCPUs (AMD EPYC, Intel Xeon).", "r²SCAN relaxation, 127 runs (171 atoms): 116 to 1,870 s each on 16 vCPUs (AMD EPYC, Intel Xeon).", "HSE06 single point, 4 runs (171 atoms): 499 to 594 s each on 16 vCPUs (AMD EPYC)."]}